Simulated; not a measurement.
{"formula": "Au4BiSb", "space_group": "F-43m", "property": "optical response and colour of a metal", "method": {"name": "r²SCAN", "program": "dft", "known_error": "In our tests on 21 metals, its reflectance near 633 nm missed the measured one by 4 percentage points in the median, but by 19 to 28 in copper, TiN and AuAl₂, and in an earlier test by 38 in VN."}, "notes": ["The spectrum is that of independent particles, without local fields or spin–orbit coupling. The free electrons' damping isn't calculated, but taken as 0.1 eV. The transitions between bands are smeared by 0.1 eV, and their lifetimes, which would smooth peaks and dips, are left out.", "A reflectance is a flat surface's at normal incidence, and the colour is that of its mirror reflection in daylight. They and ε are means over polarisations. The film is free-standing and has that mean ε, and the sunlight is AM1.5G. The sphere is far smaller than the wavelength, and a value for a range is a mean over photon energy. The dip is the lowest clear local minimum from 390 to 750 nm, and its place is only rough.", "r²SCAN puts the filled d bands of Au too high, so any transitions from them begin too low, in a true metal by some tenths of an eV.", "The lowest plasmon is taken as the first energy at which ε₁ rises through zero with an ε₂ under 2, or under 5 if that zero is sharp. The strongest peak of energy loss can lie far higher. Over 8 eV ε₁ often grazes zero, so the plasmon can be many eV wide, and another zero could have counted. Its energy hasn't been tested against measurement."], "structure": {"cell": {"a": 7.984}, "sites": [["Au", "16e", 0.625, 0.625, 0.625], ["Bi", "4a", 0, 0, 0], ["Sb", "4c", 0.25, 0.25, 0.25]], "relaxed_in": "r²SCAN", "starting_structure": "a calculated one from the Alexandria database"}, "values": {"unscreened_plasma_energy_of_free_electrons_eV": 4.7, "lowest_plasmon_eV": 11.57, "interband_onset_eV": null, "reflectance_percent": {"450 nm": 57, "550 nm": 53, "633 nm": 51, "650 nm": 51}, "permittivity_at_633_nm": {"ε1": 6.2, "ε2": 21}, "dip_in_reflectance": {"wavelength_nm": 610, "reflectance_percent": 50}, "interband_ε2": {"0.5 eV": 29, "0.75 eV": 39, "1 eV": 46, "1.25 eV": 30, "1.5 eV": 24, "2 eV": 21, "3 eV": 28, "5 eV": 6.1}, "colour_CIELAB": {"L*": 78, "a*": -2, "b*": -5, "C*": 5}, "sunlight_absorbed_by_an_opaque_piece_percent": 41, "daylight_through_a_10_nm_film_percent": 17, "absorption_of_a_small_sphere_in_water_um2_per_um3": {"400 to 700 nm": 9.1, "700 to 1350 nm": 4.9}, "mean_interband_ε2_from_800_to_2500_nm": 35}, "ground_state": {"method": "r²SCAN", "program": "dft", "energy_above_hull_meV_per_atom": 103, "magnetic_order": "none"}, "notes_on_the_results": {"notes": ["The mean ε₁ first rises through zero at 0.72 eV, but with an ε₂ of 43 that is too damped to count as a plasmon. The lowest zero that is sharp, or has little loss, is the plasmon at 11.57 eV.", "Up to 8 eV, the mean ε₂ of the transitions between bands has local peaks of 46 at 1.0 eV and 31 at 2.4 eV. It is already over 1 at 0.3 eV, the lowest energy that is looked at, so no onset is given. A clear window, in which it stays under 1 just above the plasmon, is looked for only where the plasmon lies under 5 eV.", "The absorption of a small sphere of it in water has no strong, clear peak between 0.5 and 5 eV, but rises to 81 μm² per μm³ by 5 eV. The sphere's plasmon needs ε₁ near −3.5 and a small ε₂."]}, "run_times": {"this_property": ["r²SCAN single point with independent-particle optics (6 atoms, 8×8×8 k-mesh, 92 bands, k·p interpolation between the k-points): 57 s on 4 vCPUs (Intel Xeon)."]}}